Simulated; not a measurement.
{"formula": "PrMg3", "space_group": "Fm-3m", "property": "relaxed structure and formation energy", "method": {"name": "r²SCAN", "program": "our DFT code", "known_error": "On compounds of trivalent lanthanides with 4f in the core in our tests, it missed measured volumes by 1.5% and five formation enthalpies by 0.1 eV per atom on average. Its competing phases and elements may have used one too. Put on one zero, their energies agreed within 0.13 meV per atom in nine of ten, but about one magnetic run in fifty ended in another state."}, "notes": ["A learned potential took the relaxation's first steps, and DFT finished it. No distortion of lower symmetry was looked for, except any that an order of spins or orbitals brings, so the crystal may be unstable against one.", "The hull is built from a list of measured and predicted phases of these elements, in the same method. Most of those were relaxed by a learned potential and then loosely by DFT, which in a few left the potential's cell as it was.", "The states at the Fermi level are averaged over about 0.1 eV.", "A label such as Mg1 counts that element's sites, in the structure's order.", "The formation energy is relative to double hcp Pr and hcp Mg.", "Pr is calculated as trivalent, with its 4f electrons held in the core, so their moment and levels are left out. Its PAW file is pslibrary's, regenerated with an added f projector that was set by agreement with VASP.", "Holding 4f in the core leaves false steps in formation energy from one lanthanide to the next. The energy above the hull mostly cancels these steps. A frozen 4f shell overstates the lanthanides' contraction. In our r²SCAN tests against measured cells, insulators' volumes were typically 2% too large with Pr or Nd and 1 to 2% too small with Dy to Tm, against 0.5% too large with Y, La or Lu."], "structure": {"cell": {"a": 7.433}, "sites": [["Pr", "4a", 0, 0, 0], ["Mg", "4b", 0.5, 0.5, 0.5], ["Mg", "8c", 0.25, 0.25, 0.25]], "relaxed_in": "r²SCAN", "before_relaxation": {"source": "a measured one from the Crystallography Open Database", "space_group": "Fm-3m", "cell": {"a": 7.415}, "sites": [["Pr", "4a", 0, 0, 0], ["Mg", "4b", 0.5, 0.5, 0.5], ["Mg", "8c", 0.25, 0.25, 0.25]]}}, "values": {"formation_energy_eV_per_atom": -0.151, "energy_above_hull_meV_per_atom": 0, "band_gap_eV": 0.0, "states_at_fermi_level_per_eV_per_atom": 0.45, "unenhanced_sommerfeld_coefficient_mJ_per_K2_per_mol_of_atoms": 1.07, "density_g_per_cm3": 3.46, "volume_Å3_per_atom": 25.67, "magnetic_order_without_4f_moments": "none", "dimensions_of_bonding": 3, "is_polar": false, "nearest_neighbours_Å": {"Mg–Mg": 3.22, "Pr–Mg": 3.22}, "neighbours": {"Pr": "14 Mg (8 at 3.22 and 6 at 3.72 Å)", "Mg1": "8 Mg at 3.22 Å and 6 Pr at 3.72 Å", "Mg2": "4 Pr at 3.22 Å and 10 Mg (4 at 3.22 and 6 at 3.72 Å)"}, "lowest_mixture_of_other_formulas": [{"formula": "PrMg2", "space_group": "Fd-3m", "share_of_atoms": 0.635, "formation_energy_eV_per_atom": -0.137, "structure_is_from": "the Materials Project"}, {"formula": "Pr2Mg17", "space_group": "R-3m", "share_of_atoms": 0.365, "formation_energy_eV_per_atom": -0.079, "structure_is_by_analogy": true}], "energy_above_that_mixture_meV_per_atom": -35}, "measured": ["Measured at an unlisted temperature: a = 7.415 Å (Galera et al., Journal of Magnetism and Magnetic Materials 23, 317, 1981; COD 1523651). The relaxed volume is 0.7% larger.", "Measurements find no magnetic order, down to 0.54 K, from the specific heat, on a single crystal (Tanida et al., Journal of the Physical Society of Japan, 2006). The calculation holds the 4f electrons of Pr in the core, and so leaves out their moments.", "Measured: density 3.485 g/cm³ (Fe3Al type, single crystal).", "Measured: formation enthalpy -46.7 kJ/mol.", "Measured: volume 25.48 Å³/atom (diffraction)."], "notes_on_the_results": {"notes": ["Learned potentials relaxed some other structures of this formula and put them higher, and DFT didn't calculate them, so one may still be lower. The nearest are in space groups P6_3/mmc, Pnma and Pm-3m, and are estimated to lie about 25, 80 and 80 meV per atom higher.", "The relaxed crystal is itself among the listed phases, one from the Materials Project, and the Materials Project or the COD lists a sample in its space group.", "No lower state came from starting with parallel or opposed spins."]}, "run_times": {"relaxation_and_ground_state": ["The learned potential PET-OMat, first guess at the structure, which DFT may not use (4 atoms): 7 s on 4 vCPUs (AMD EPYC).", "Our DFT code, r²SCAN single point, 8 runs: from 3 s (4 atoms, 5×5×5 k-mesh, spin-polarised) to 12 s (8 atoms, 256 k-points, spin-polarised, light settings) on 4 vCPUs (AMD EPYC), summing to 50 s.", "Our DFT code, r²SCAN relaxation, 2 runs (4 atoms, 4 steps): 5 s (7×7×7 k-mesh) and 10 s (13×13×13 k-mesh) on 4 vCPUs (AMD EPYC).", "Our DFT code, r²SCAN single point with band energies (4 atoms, 432 k-points, bands at 83 k-points): 8 s on 4 vCPUs (AMD EPYC).", "Together these used 5.3 vCPU-minutes."]}}